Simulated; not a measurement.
{"formula": "Ba2AuGa3Al4", "space_group": "P-4m2", "property": "Mössbauer parameters", "of": {"nucleus": "197Au"}, "method": {"name": "r²SCAN", "program": "dft", "known_error": "Those of linear gold(I) were 11 to 38% too small, and those of square-planar gold(III) up to 1.9 mm/s off, most of all where the measured one is near zero."}, "notes": ["Spin–orbit coupling is left out, which can move the gradients at and beside Au. In our tests it moved some heavy elements' by next to nothing, and Bi's in Bi₂Se₃ by over half.", "The line was fitted to shifts from −1.47 to +2.45 mm/s, so one outside that range may be further off."], "structure": {"cell": {"a": 4.532, "c": 11.036}, "sites": [["Ba", "2g", 0, 0.5, 0.2497], ["Au", "1a", 0, 0, 0], ["Ga", "1b", 0.5, 0.5, 0], ["Ga", "2g", 0, 0.5, 0.6325], ["Al", "1c", 0.5, 0.5, 0.5], ["Al", "1d", 0, 0, 0.5], ["Al", "2g", 0, 0.5, 0.878]], "relaxed_in": "r²SCAN", "starting_structure": "a calculated one from the Alexandria database"}, "values": {"sites": {"Au": {"isomer_shift_mm_per_s": null, "quadrupole_splitting_mm_per_s": -1.45, "Vzz_1e21_V_per_m2": -13.7, "asymmetry": 0, "Vzz_axis": "along c"}}}, "ground_state": {"method": "r²SCAN", "program": "dft", "energy_above_hull_meV_per_atom": 31, "magnetic_order": "none"}, "notes_on_the_results": {"notes": ["The parameters are for atoms at rest. Velocities are for the γ ray of 77.3 keV. The splitting has the sign of eQVzz, for the ground level's tabulated quadrupole moment Q of +547 mb (Stone, IAEA, INDC(NDS)-0833, 2021).", "At Au the isomer shift comes out as +4.33 mm/s.", "By Löwdin's projections in the DFT code, Au's d orbitals hold 9.58 electrons, and dxy + dx²−y² − (dxz + dyz)/2 − dz² is 0.00, with z along the axis of Vzz. These counts move charge from anions to cations, so they compare only between sites with like neighbours, and to about 0.03 electron. A positive imbalance makes Vzz more positive, but uneven p orbitals, which aren't counted, often outweigh it.", "The isomer shift is against a source in Pt, from the density at the nucleus by a straight line that is fitted to the measured shifts of 12 sites. It misses those by nearly a fifth of their range, so the shift isn't given as a value."]}, "run_times": {"this_property": ["r²SCAN single point with electric field gradients (10 atoms, 1,690 k-points): 2.1 min on 4 vCPUs (Intel Xeon).", "r²SCAN single point with electric field gradients on a coarser k-mesh as a check (10 atoms, 784 k-points): 53 s on 4 vCPUs (Intel Xeon).", "r²SCAN single point (10 atoms, 384 k-points): 32 s on 4 vCPUs (AMD EPYC).", "Together these used 14 vCPU-minutes."]}}